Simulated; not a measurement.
{"formula": "(BBrCl2)(BBr3)", "space_group": "Pm", "property": "effective masses", "method": {"name": "r²SCAN+rVV10 without spin–orbit coupling or phonons, as the bare bands' conductivity masses, averaged over each edge's carriers at 300 K", "program": "The DFT code and BoltzTraP2 26.3.1", "known_error": "We have no test on crystals of molecules, whose masses depend strongly on the functional, and whose real carriers often hop as small polarons."}, "notes": ["A carrier's mass is the harmonic mean over directions.", "The distance to the next band is the least at one k-point, among the states within 0.1 eV of the edge.", "Values are capped at 50 mₑ. A heavier mass is only rough, and the interpolation's noise can make it far too light.", "Coordinates of k are in the reciprocal axes of the conventional cell.", "The remaining notes are on the crystal's structure and ground state.", "In a crystal of molecules, the gap in r²SCAN+rVV10 was typically 35 to 45% narrower than by G₀W₀ in our tests."], "structure": {"cell": {"a": 6.291, "b": 6.605, "c": 6.312, "beta": 119.88}, "sites": [["B", "1a", 0, 0, 0], ["B", "1b", 0.3343, 0.5, 0.6717], ["Br", "1a", -0.015, 0, 0.6922], ["Br", "1a", 0.3087, 0, 0.2922], ["Br", "1a", 0.7057, 0, 0.0147], ["Br", "1b", 0.0219, 0.5, 0.3816], ["Cl", "1b", 0.3516, 0.5, 0.9556], ["Cl", "1b", 0.5998, 0.5, 0.651]], "relaxed_in": "r²SCAN+rVV10", "starting_structure": "a calculated one from the Open Quantum Materials Database"}, "values": {"electron_mass_mₑ": 2.7, "electron_masses_by_direction_mₑ": {"at 4° from [101]": 1.9, "at 4° from [10−1]": 2.0, "along b": 13}, "electron_density_of_states_mass_mₑ": 3.7, "effective_density_of_conduction_states_at_300_K_per_cm3": 1.8e+20, "conduction_bottom_at": "near k = (0, 0.2, 0)", "distance_to_the_next_conduction_band_eV": 0.22, "hole_mass_mₑ": 2.5, "hole_masses_by_direction_mₑ": {"along a": 1.5, "normal to the ab plane": 1.8, "along b": "over 50"}, "hole_density_of_states_mass_mₑ": 6.6, "effective_density_of_valence_states_at_300_K_per_cm3": 4.3e+20, "valence_top_at": "near k = (0.66, 0, −0.33)", "distance_to_the_next_valence_band_eV": 0.29}, "ground_state": {"method": "r²SCAN+rVV10", "program": "dft", "energy_above_hull_meV_per_atom": 3, "magnetic_order": "none"}, "notes_on_the_results": {"notes": ["Holes, whose edge lies at a point near k = (0.66, 0, −0.33): 1.52 mₑ along a, 1.81 normal to the ab plane and 290 along b, with a harmonic mean of 2.47. Their density-of-states mass, with all bands and valleys, is 6.64 mₑ. At the edge's own wavevector, the next band lies 0.45 eV lower. Among the states within 0.1 eV of the edge, that vertical distance falls to about 0.29 eV."]}, "run_times": {"this_property": ["r²SCAN+rVV10 single point with band energies, 5 runs (8 atoms, 48 k-points): from 10 s (bands at 75 k-points) to 16 s (bands at 320 k-points) on 16 vCPUs, summing to 61 s.", "r²SCAN+rVV10 single point with band energies (8 atoms, 48 k-points, bands at 1 k-point): 10 s on 4 vCPUs (Intel Xeon).", "BoltzTraP2, band interpolation and Boltzmann transport (8 atoms, 4 bands, 581 irreducible k-points): 9 s on 4 vCPUs (AMD EPYC).", "Together these used 18 vCPU-minutes."]}}